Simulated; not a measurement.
{"formula": "Sc4Pb2N", "space_group": "I4/mmm", "property": "orbital make-up of the electronic states", "method": {"name": "r²SCAN, with Löwdin's projections of the states", "program": "our DFT code", "known_error": "In our tests on 61 crystals, our DFT code and VASP agreed within 0.05 eV on a centre and 1 point on a share nine times in ten, but another choice of orbitals often changes a share by 10 to 60% of itself, and typically moves a centre by 0.1 eV, or by 0.3 for an early metal's d and 0.7 for a metal's p."}, "notes": ["Our DFT code projects the states on free atoms' orbitals, made orthogonal by Löwdin's method, and our own script averages over energy, so counts and shares are approximate.", "A shell's centre is the mean energy of the middle 80% of its filled states, over all its element's atoms, and its marks are the means around their 10% and 90% points. Its count includes its share of the bonds, so a formally empty shell has one too.", "What a shell has below the lowest energy that is counted, as in the 2s bands of N, O and F, is left out, so its count can be short.", "Energies are from the Fermi level, and states are counted down to −12 eV, or −17 for Pb 6s. A shell may have gaps between its marks, so its centre is a mean and needn't be a level. Weight in a distant band can pull a mark far out, and the centre too.", "Densities of states are of both spins, and are converged to about 5%, except beside narrow peaks and in dips. Those at the Fermi level are averaged over about 0.1 eV, so beside a steep edge they take in its tail.", "The rest of the states lies in shells that aren't named, such as most elements' outer s, or in no orbital, as between the atoms. Most metals' empty p shells aren't projected on, so their neighbours' counts and shares take in part of that weight.", "The d shell of Sc is wide enough to take in part of the neighbours' states, so its weight in the filled states and at the Fermi level can be too high.", "These states are calculated without spin–orbit coupling, which would split Pb 6p."], "caution": "The crystal's structure or ground state is in some doubt; see the notes after the results.", "structure": {"cell": {"a": 4.41, "c": 15.055}, "sites": [["Sc", "4c", 0, 0.5, 0], ["Sc", "4e", 0, 0, 0.1515], ["Pb", "4e", 0, 0, 0.3531], ["N", "2a", 0, 0, 0]], "relaxed_in": "r²SCAN", "starting_structure": "a calculated one from the Open Quantum Materials Database"}, "values": {"filled_shells": {"Sc 3d": {"electrons_per_atom": 1.7, "centre_eV": -2.41, "lower_mark_eV": -6.1, "upper_mark_eV": -0.4}, "Pb 6s": {"electrons_per_atom": 1.5, "centre_eV": -9.28, "lower_mark_eV": -9.8, "upper_mark_eV": -7.5}, "Pb 6p": {"electrons_per_atom": 3.4, "centre_eV": -2.39, "lower_mark_eV": -4.0, "upper_mark_eV": -1.4}, "N 2p": {"electrons_per_atom": 4.2, "centre_eV": -4.74, "lower_mark_eV": -5.5, "upper_mark_eV": -3.4}}, "states_at_the_fermi_level_per_eV_per_atom": 0.65, "mean_states_per_eV_per_atom_in_ranges_from_the_fermi_level": {"−1.5 to 0 eV": 0.26, "−0.3 to 0 eV": 0.46, "0 to 0.3 eV": 0.87, "0 to 1.5 eV": 1.02}, "shares_at_the_fermi_level_percent": {"Sc 3d": 91, "Pb 6p": 4, "N 2p": 1, "the rest": 4}, "states_at_the_fermi_level_per_eV_per_atom_of_its_element": {"Sc 3d": 1.04, "Pb 6s": 0.008, "Pb 6p": 0.098, "N 2p": 0.028}}, "ground_state": {"method": "r²SCAN", "program": "our DFT code", "energy_above_hull_meV_per_atom": 0, "magnetic_order": "ferromagnetic", "kind_of_order_is_decided_in_this_method": false}, "notes_on_the_results": {"notes": ["Within 1.5 eV of the Fermi level the density of states, per eV and atom and averaged over about 0.1 eV, is highest (1.69) at +1.15 eV. It stays above half of that from +0.83 to +1.43 eV. Within 1.5 eV of the Fermi level it is lowest (0.034) at −0.50 eV.", "The remaining notes are on the crystal's structure and ground state.", "The magnetic order is undecided, since the lowest states are too close to rank with confidence. DFT often gives a metal weak moments that the real one lacks, so this one's may not be real."]}, "run_times": {"this_property": ["Our DFT code, r²SCAN single point with density of states, 2 runs (7 atoms, 16×16×16 k-mesh for the density of states, spin-polarised): 65 s (9×9×9 k-mesh) and 86 s (13×13×13 k-mesh) on 16 vCPUs (Intel Xeon)."]}}